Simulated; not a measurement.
{"formula": "Sr2ScPt3As4", "space_group": "P-4m2", "property": "electric field gradients and quadrupole couplings", "method": {"name": "r²SCAN", "program": "dft", "known_error": "In our tests on 74 crystals, 83 quadrupole couplings of various elements lay typically 10% from the measured ones, and within 25% four times in five, though small ones can be far off."}, "notes": ["The gradients are for atoms at rest. Vzz is the tensor's principal value of largest size. A coupling is the size of eQVzz/h, for the isotope's tabulated quadrupole moment Q (Stone, IAEA, INDC(NDS)-0833, 2021). A site's number counts its element's sites in the structure's order.", "Spin–orbit coupling is left out, which can move the gradients at and beside Pt. In our tests it moved some heavy elements' by next to nothing, and Bi's in Bi₂Se₃ by over half."], "caution": "Some of these results are doubtful; see the notes after them.", "structure": {"cell": {"a": 4.447, "c": 10.515}, "sites": [["Sr", "2g", 0, 0.5, 0.2669], ["Sc", "1a", 0, 0, 0], ["Pt", "1b", 0.5, 0.5, 0], ["Pt", "2g", 0, 0.5, 0.6106], ["As", "1c", 0.5, 0.5, 0.5], ["As", "1d", 0, 0, 0.5], ["As", "2g", 0, 0.5, 0.8575]], "relaxed_in": "r²SCAN", "starting_structure": "a calculated one from the Alexandria database"}, "values": {"sites": {"Sr": {"Vzz_1e21_V_per_m2": -0.61, "asymmetry": 0.93, "isotope": "87Sr", "quadrupole_coupling_size_MHz": 4.47, "highest_NQR_line_MHz": 0.69}, "Sc": {"Vzz_1e21_V_per_m2": 1.68, "asymmetry": 0.0, "isotope": "45Sc", "quadrupole_coupling_size_MHz": 8.92, "highest_NQR_line_MHz": 1.91}, "Pt1": {"Vzz_1e21_V_per_m2": null}, "Pt2": {"Vzz_1e21_V_per_m2": null}, "As1": {"Vzz_1e21_V_per_m2": -10.1, "asymmetry": 0.0, "Vzz_axis": "along c", "isotope": "75As", "quadrupole_coupling_size_MHz": 75.7, "highest_NQR_line_MHz": 37.8}, "As2": {"Vzz_1e21_V_per_m2": -10.9, "asymmetry": 0.0, "Vzz_axis": "along c", "isotope": "75As", "quadrupole_coupling_size_MHz": 81.7, "highest_NQR_line_MHz": 40.9}, "As3": {"Vzz_1e21_V_per_m2": -16.6, "asymmetry": 0.36, "Vzz_axis": "at right angles to c", "isotope": "75As", "quadrupole_coupling_size_MHz": 125, "highest_NQR_line_MHz": 63.8}}}, "ground_state": {"method": "r²SCAN", "program": "dft", "energy_above_hull_meV_per_atom": 104, "magnetic_order": "none"}, "notes_on_the_results": {"notes": ["In 10²¹ V/m², Vzz comes out as +4.41 (asymmetry 0.00) at Pt1 and −5.2 (asymmetry 0.42) at Pt2. That isn't given as a value, since it's what is left of large parts that cancel, on which our codes have disagreed.", "By Löwdin's projections, As1's p orbital along the axis of Vzz holds 1.29 electrons, and the two across it 1.10 each on average; As2's p orbital along the axis of Vzz holds 1.29 electrons, and the two across it 1.10 each on average; As3's p orbital along the axis of Vzz holds 1.40 electrons, and the two across it 1.24 each on average. These counts move charge from anions to cations, so they compare only between sites with like neighbours, and to about 0.03 electron. In our tests an imbalance of under 0.2 electron followed the gradient poorly.", "At Sr and Sc, a coarser mesh of k-points may change the gradient by up to a quarter, or by 0.04 × 10²¹ V/m² where it is small.", "Where the asymmetry is near 1, Vzz's sign and axis say little."]}, "run_times": {"this_property": ["r²SCAN single point with electric field gradients, 2 runs (10 atoms): 17 s (968 k-points) and 22 s (1,960 k-points) on 16 vCPUs.", "r²SCAN single point (10 atoms, 432 k-points): 57 s on 4 vCPUs (Intel Xeon).", "Together these used 14 vCPU-minutes."]}}